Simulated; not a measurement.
{"formula": "Sc2HfIr3", "space_group": "P4/mmm", "property": "Mössbauer parameters", "of": {"nucleus": "193Ir"}, "method": {"name": "r²SCAN", "program": "dft", "known_error": "These runs use's own PAW data, which differ from the ground state's."}, "notes": ["Spin–orbit coupling is left out, which can move the gradients at and beside Hf and Ir. In our tests it moved some heavy elements' by next to nothing, and Bi's in Bi₂Se₃ by over half."], "caution": "The crystal's structure or ground state is in some doubt; see the notes after the results.", "values": {"sites": {"Ir1": {"isomer_shift_mm_per_s": 1.31, "quadrupole_splitting_mm_per_s": 2.21, "Vzz_1e21_V_per_m2": 14.3, "asymmetry": 0, "Vzz_axis": "along c"}, "Ir2": {"isomer_shift_mm_per_s": 1.13, "quadrupole_splitting_mm_per_s": 0.79, "Vzz_1e21_V_per_m2": 5.14, "asymmetry": 0, "Vzz_axis": "along c"}}, "mean_isomer_shift_mm_per_s": 1.19}, "structure": {"cell": {"a": 3.14, "c": 10.3}, "sites": [["Sc", "2g", 0, 0, 0.3379], ["Hf", "1a", 0, 0, 0], ["Ir", "1d", 0.5, 0.5, 0.5], ["Ir", "2h", 0.5, 0.5, 0.164]], "relaxed_in": "r²SCAN", "starting_structure": "a calculated one from the Alexandria database"}, "ground_state": {"method": "r²SCAN", "program": "dft", "energy_above_hull_meV_per_atom": 17, "magnetic_order": "none"}, "notes_on_the_results": {"notes": ["The parameters are for atoms at rest. Velocities are for the γ ray of 73 keV. The splitting has the sign of eQVzz, for the ground level's tabulated quadrupole moment Q of +751 mb (Stone, IAEA, INDC(NDS)-0833, 2021). A site's number counts its element's sites in the structure's order.", "By Löwdin's projections in the DFT code, Ir1's d orbitals hold 8.11 electrons, and dxy + dx²−y² − (dxz + dyz)/2 − dz² is −0.10, with z along the axis of Vzz; Ir2's d orbitals hold 8.06 electrons, and dxy + dx²−y² − (dxz + dyz)/2 − dz² is −0.11, with z along the axis of Vzz. These counts move charge from anions to cations, so they compare only between sites with like neighbours, and to about 0.03 electron. A positive imbalance makes Vzz more positive, but uneven p orbitals, which aren't counted, often outweigh it.", "The isomer shift is against Ir metal, from the density at the nucleus by a straight line that is fitted to the measured shifts of 7 sites. So few sites make the known error itself unsure, and five of them are complex ions, which we calculated in salts of our own choice.", "The remaining notes are on the crystal's structure and ground state.", "Another structure of this formula, one from Alexandria in space group Cmmm, lies 6 meV per atom below the crystal."]}, "run_times": {"this_property": ["r²SCAN single point with electric field gradients (6 atoms, 3,920 k-points): 90 s on 4 vCPUs (Intel Xeon).", "r²SCAN single point with electric field gradients on a coarser k-mesh as a check (6 atoms, 1,800 k-points): 68 s on 4 vCPUs (Intel Xeon).", "r²SCAN single point (6 atoms, 864 k-points): 13 s on 4 vCPUs (AMD EPYC).", "Together these used 11 vCPU-minutes."]}}